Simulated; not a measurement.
{"formula": "SrPd2Ga3", "space_group": "P6/mmm", "property": "relaxed structure and formation energy", "method": {"name": "r²SCAN", "program": "dft", "known_error": "On alloys and other crystals with few anions or none in our tests, it missed measured formation enthalpies by 0.05 eV per atom and volumes by 1.5% on average. Its competing phases and elements may have used any of our builds. Put on one zero, their energies agreed within 0.13 meV per atom in nine of ten, but about one magnetic run in fifty ended in another state."}, "notes": ["A learned potential took the relaxation's first steps, and DFT finished it. No distortion of lower symmetry was looked for, except any that an order of spins or orbitals brings, so the crystal may be unstable against one.", "The hull is built from a list of measured and predicted phases of these elements, in the same method. Most of those were relaxed by a learned potential and then loosely by DFT, which in a few left the potential's cell as it was.", "In our tests the cohesive energies of 22 transition metals missed by 0.4 eV per atom on average, and a compound carries its elements' errors in proportion.", "The states at the Fermi level are averaged over about 0.1 eV.", "The formation energy is relative to fcc Sr (ferromagnetic in r²SCAN, unlike the real metal; the moments lower that metal by about 8 meV per Sr atom), fcc Pd (ferromagnetic in r²SCAN, unlike the real metal; the moments lower that metal by about 10 meV per Pd atom) and α-Ga."], "values": {"formation_energy_eV_per_atom": -0.649, "energy_above_hull_meV_per_atom": 61, "cohesive_energy_eV_per_atom": 3.73, "band_gap_eV": 0.0, "states_at_fermi_level_per_eV_per_atom": 0.49, "unenhanced_sommerfeld_coefficient_mJ_per_K2_per_mol_of_atoms": 1.17, "density_g_per_cm3": 7.58, "volume_Å3_per_atom": 18.6, "magnetic_order": "none", "dimensions_of_bonding": 3, "is_polar": false, "nearest_neighbours_Å": {"Pd–Ga": 2.65, "Sr–Pd": 3.19}, "neighbours": {"Sr": "6 Pd at 3.19 Å and 12 Ga at 3.48 Å", "Pd": "6 Ga at 2.65 Å, 3 Sr at 3.19 Å and 3 Pd at 3.19 Å", "Ga": "4 Pd at 2.65 Å, 4 Ga at 2.76 Å and 4 Sr at 3.48 Å [icosahedron]"}, "lowest_mixture_of_other_formulas": [{"formula": "SrPdGa3", "space_group": "Cmcm", "share_of_atoms": 0.556, "formation_energy_eV_per_atom": -0.659, "structure_is_from": "the Materials Project"}, {"formula": "SrPd3Ga2", "space_group": "P6/mmm", "share_of_atoms": 0.333, "formation_energy_eV_per_atom": -0.812, "structure_is_from": "OQMD"}, {"formula": "PdGa", "space_group": "P2_13", "share_of_atoms": 0.111, "formation_energy_eV_per_atom": -0.656, "structure_is_from": "the Materials Project"}], "energy_above_that_mixture_meV_per_atom": 61}, "structure": {"cell": {"a": 5.52, "c": 4.229}, "sites": [["Sr", "1a", 0, 0, 0], ["Pd", "2c", "1/3", "2/3", 0], ["Ga", "3g", 0.5, 0, 0.5]], "relaxed_in": "r²SCAN", "before_relaxation": {"source": "a calculated one from the Alexandria database", "space_group": "P6/mmm", "cell": {"a": 5.616, "c": 4.223}, "sites": [["Sr", "1a", 0, 0, 0], ["Pd", "2c", "1/3", "2/3", 0], ["Ga", "3g", 0.5, 0, 0.5]]}}, "notes_on_the_results": {"notes": ["Another structure of this formula, one from Alexandria in space group Cmcm, lies 33 meV per atom below the crystal. That structure has a formation energy of −0.681 eV per atom and 19.2 Å³ per atom, and is listed with 12 atoms in its primitive cell. On its own mesh of k-points, that structure's gap is zero in r²SCAN.", "No lower state came from starting with parallel or opposed spins."]}, "run_times": {"relaxation_and_ground_state": ["The learned potential PET-MAD, first guess at the structure, which DFT may not use (6 atoms): 19 s on 4 vCPUs (AMD EPYC).", "r²SCAN single point, 12 runs: from 7 s (6 atoms, 432 k-points, light settings) to 21 s (12 atoms, 245 k-points, spin-polarised, light settings) on 4 vCPUs (Intel Xeon), summing to 2.5 min.", "r²SCAN single point, 2 runs (12 atoms, spin-polarised, light settings): 10 s (216 k-points) and 10 s (240 k-points) on 16 vCPUs (Intel Xeon).", "r²SCAN relaxation (6 atoms, 441 k-points, 5 steps): 13 s on 4 vCPUs (Intel Xeon).", "r²SCAN relaxation (6 atoms, 972 k-points, 4 steps): 13 s on 16 vCPUs (Intel Xeon).", "r²SCAN single point with band energies (6 atoms, 441 k-points, bands at 171 k-points): 13 s on 4 vCPUs (Intel Xeon).", "Together these used 22 vCPU-minutes."]}}